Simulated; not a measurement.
{"formula": "CuBS2", "space_group": "P2_1", "property": "Bader charges", "method": {"name": "r²SCAN, with Bader's analysis of the density", "program": "our DFT code", "known_error": "In our tests on over 100 crystals, our DFT code's and VASP's mean charges of an element differed by 0.01 e in the median, and by about 0.3 e at most, in perchlorates, where our DFT code's match a calculation with all the electrons."}, "notes": ["Sites are numbered by element in the order of the structure's list, and are given only where an element's atoms differ by 0.05 e or more.", "A Bader charge is not an oxidation state: in a salt it's usually smaller, and in an alloy it also counts how the atoms share the space.", "Our own script averages the atoms' charges, and gives any maximum of the density on a bond between two like atoms of a non-metal or metalloid to those atoms.", "The remaining notes are on the crystal's structure and ground state.", "r²SCAN puts Cu's and Ag's filled d levels too high, so such a compound's gap is typically 0.6 to 1.1 eV too narrow, and can close."], "caution": "The crystal's structure or ground state is in some doubt; see the notes after the results.", "structure": {"cell": {"a": 3.927, "b": 4.74, "c": 6.786, "beta": 91.99}, "sites": [["Cu", "2a", 0.2232, 0, 0.1465], ["B", "2a", 0.0788, 0.1446, 0.63], ["S", "2a", 0.1968, 0.3287, 0.3977], ["S", "2a", 0.2686, 0.2554, 0.8613]], "relaxed_in": "r²SCAN", "starting_structure": "a calculated one from the Alexandria database"}, "values": {"mean_charges_e": {"Cu": 0.57, "B": 1.68, "S": -1.13}, "charges_of_unlike_sites_e": {"S1": -1.18, "S2": -1.07}, "mean_basin_volumes_Å3": {"Cu": 13.0, "B": 4.3, "S": 22.9}}, "ground_state": {"method": "r²SCAN", "program": "our DFT code", "energy_above_hull_meV_per_atom": 68, "magnetic_order": "none"}, "notes_on_the_results": {"notes": ["The remaining notes are on the crystal's structure and ground state.", "The crystal lies 68 meV per atom above another structure of this formula, one from the Materials Project in space group I-42d."]}, "run_times": {"this_property": ["Our DFT code, r²SCAN single point with Bader charges (8 atoms, 280 k-points): 16 s on 4 vCPUs (AMD EPYC)."]}}